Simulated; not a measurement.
{"formula": "RhSnS", "space_group": "P2_1/c", "property": "point defect", "of": {"defect": "Br on S's site"}, "method": {"name": "DD-RSH-CAM supercell at one k-point, with the atoms held where r²SCAN left them after a search in PBEsol, and corrected for its size", "program": "VASP 6.6.1, with our DFT code for the band gap and the permittivities, and pydefect 0.10.1 for the correction", "known_error": "Seventeen donors' levels were 0.19 eV from measured ones on average, but the six deeper than 0.1 eV were 0.4 off and the worst 1.7."}, "notes": ["Charges from +1 to −1 were calculated, in a supercell of 72 atoms whose images lie 11.7 Å apart. There, at one mean-value k-point, away from Γ, VASP relaxed ten defect structures with PBEsol, and then, with r²SCAN, the best at each charge that the defect held. A relaxation stops, often at its first step in the second functional, once it is predicted to gain under 4 meV more in the first or 8 meV in the second, and that gain is counted. One that runs out of steps may have up to 50 meV left. The size correction (after Kumagai and Oba) uses a static permittivity of 30 to 41 by axis.", "Only the nearest neighbours are listed, so longer bonds may be left out."], "caution": "Some of these results are doubtful; see the notes after them.", "values": {"host_band_gap_eV": 0.31, "further_charges_may_be_stable": true}, "structure": {"cell": {"a": 6.234, "b": 6.208, "c": 6.264, "beta": 111.93}, "sites": [["Rh", "4e", 0.2024, 0.0128, 0.1945], ["Sn", "4e", 0.3516, 0.6319, 0.1272], ["S", "4e", 0.1499, 0.1313, 0.8186]], "relaxed_in": "r²SCAN", "starting_structure": "a calculated one from the Alexandria database"}, "ground_state": {"method": "r²SCAN", "program": "our DFT code", "energy_above_hull_meV_per_atom": 0, "magnetic_order": "none"}, "notes_on_the_results": {"notes": ["VASP then ran DD-RSH-CAM on two of the defect's structures and on the perfect cell, with the atoms held. Those are the states that were stable in r²SCAN or might become so, and the hybrid hasn't tested any other charge. The valence-band top is the perfect cell's highest level, moved by r²SCAN's step from its k-point to the true top, and the gap of 0.3 eV is DD-RSH-CAM's by our DFT code. These values leave out spin–orbit coupling, which hardly changes the ground state's gap. DD-RSH-CAM's share of exact exchange falls from 100% at short range to 4% at long range, which is the inverse of the crystal's electronic permittivity, and is half way between at 0.4 Å. Where a band edge is made of d levels whose shell isn't full, DD-RSH-CAM's gap can be far too wide: by 1 to 3 eV in the monoxides from MnO to NiO (Liu et al., 2020, J. Phys.: Condens. Matter 32, 015502). In our tests it is 0.7 eV too wide in TiO₂, whose shell is empty, and in LiCoO₂, whose cobalt has no moment, it is 6.5 eV where HSE06 gives 4.2.", "A carrier that is widely spread in r²SCAN isn't shown to be localised in the hybrid. In so small a cell its exchange with itself and the size correction then make its level too deep, so that isn't settled.", "As the Fermi level rises through the gap, the defect's charge goes from +1 to 0. (+1/0) isn't settled, and came out 0.04 eV above the valence-band top and 0.27 eV below the conduction-band bottom. No negative state was found to be stable in the gap.", "Counting from the valence-band top, the study from r²SCAN's energies, in HSE06's gap of 0.6 eV, has (+1/0) at 0.34 eV. That puts (+1/0) 0.21 eV below HSE06's conduction-band bottom.", "At a charge of +1, it has 3 Rh at 2.47 to 2.52 Å and 1 Sn at 2.79 Å, where S had 3 Rh at 2.34 to 2.41 Å and 1 Sn at 2.61 Å. At a charge of 0, with one unpaired electron and 47% of the atoms' spin on two Rh and one S, it has 3 Rh at 2.53 to 2.55 Å and 1 Sn at 2.77 Å, where S had 3 Rh at 2.34 to 2.41 Å and 1 Sn at 2.61 Å.", "This method has missed carriers that trap themselves on low-spin Co in its oxides, so it may miss one on Rh here, and a level near a band edge may in truth be deeper. At a charge of −1 the extra electrons spread widely from each of the search's usual starting structures that settled in PBEsol, whose conduction band lies too low. So four distorted starting structures were relaxed again at a k-point where that band lies 0.15 eV higher. None gave a settled structure with those electrons localised in the gap. A DX centre isn't ruled out.", "The remaining notes are on the crystal's structure and ground state.", "In r²SCAN, a gap as narrow as this crystal's is often half the real one, or less."]}, "run_times": {"this_property": ["Our DFT code, r²SCAN DFPT permittivity and Born charges with their ground state (12 atoms, 180 k-points, 8×8×8 k-mesh for the density and further k-points of its own for the field's response): 3.3 min on 16 vCPUs (Intel Xeon).", "Our DFT code, RPA@r²SCAN dielectric matrix at one q-point with its ground state (12 atoms, 4 k-points, 938 empty bands, 150 eV screening cutoff): 35 s on 16 vCPUs (Intel Xeon).", "Our DFT code, DD-RSH-CAM single point, 2 runs (12 atoms, 72 k-points): 2.2 to 3.2 min each on 16 vCPUs (Intel Xeon).", "Our DFT code, DD-RSH-CAM's screened stand-in single point with band energies, 2 runs (12 atoms, 72 k-points): 2.9 min (bands at 5 k-points) and 6.5 min (bands at 7 k-points) on 16 vCPUs (Intel Xeon).", "Our DFT code, r²SCAN single point (12 atoms, 40 k-points): 14 s on 4 vCPUs (Intel Xeon Platinum 8175M).", "Our DFT code, HSE06 single point with band energies, 2 runs (12 atoms, 72 k-points): 3.5 min (bands at 5 k-points) and 3.7 min (bands at 7 k-points) on 16 vCPUs.", "Our DFT code, HSE06 single point (12 atoms, 72 k-points): 1.9 min on 16 vCPUs (AMD EPYC).", "Our DFT code, r²SCAN single point with band energies (12 atoms, 90 k-points, bands at 4 k-points): 6 s on 16 vCPUs (AMD EPYC).", "Our DFT code, r²SCAN DFPT Γ-point phonons, permittivity and Born charges with their ground state (12 atoms, 180 k-points, 8×8×8 k-mesh for the density and further k-points of its own for the field's response): 4.0 min on 16 vCPUs (AMD EPYC).", "pydefect, finite-size charge corrections, 11 runs: 2 s each on 4 vCPUs, summing to 22 s.", "Its runs, timed or not, include those on the perfect crystal, and the semilocal search for the defect's structures."]}}